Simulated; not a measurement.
{"formula": "Cr3Ni2Rh3", "space_group": "Immm", "property": "plasma frequency and Fermi velocity", "method": {"name": "r²SCAN", "program": "The DFT code and BoltzTraP2 26.3.1", "known_error": "In our tests on 28 metals, its plasma frequencies missed the measured ones by 13% in the median and were mostly too high, most of all in the magnets Fe and FeSn, at 1.7 and 2.6 times the measured."}, "notes": ["BoltzTraP2 interpolated the bands from 3325 irreducible k-points. The sums over the Fermi surface are at 300 K, without spin–orbit coupling. The plasma frequency is Drude's, unscreened. All electrons are taken to have one mean free path λ, which isn't calculated. Correlations that make electrons heavier are left out.", "These are the figures of the magnetic order that is given, and can change much with that order.", "The remaining notes are on the crystal's structure and ground state.", "r²SCAN puts the magnetic metals Cr, Fe and Co too low in energy beside many of their compounds, so one that has been made can seem unstable, most of all where that element is among its competing phases.", "r²SCAN can give a metal moments that are too large, or that the real one lacks, and can choose the wrong order.", "r²SCAN's large moments on Cr made several metals' volumes over 5% too large in our tests."], "values": {"plasma_frequency_eV": 3.69, "rms_fermi_velocity_1e5_m_per_s": 2.76, "resistivity_times_mean_free_path_1e-16_ohm_m2": 11.1, "lowest_plasma_frequency_eV": 2.04, "highest_plasma_frequency_eV": 4.41, "resistivity_times_mean_free_path_along_best_axis_1e-16_ohm_m2": 8.0, "resistivity_times_mean_free_path_along_worst_axis_1e-16_ohm_m2": 31.6}, "structure": {"cell": {"a": 3.638, "b": 3.739, "c": 14.981}, "sites": [["Cr", "2a", 0, 0, 0], ["Cr", "4j", 0.5, 0, 0.3705], ["Ni", "4i", 0, 0, 0.2514], ["Rh", "2c", 0.5, 0.5, 0], ["Rh", "4j", 0.5, 0, 0.1295]], "relaxed_in": "r²SCAN", "starting_structure": "a calculated one from the Alexandria database"}, "ground_state": {"method": "r²SCAN", "program": "dft", "energy_above_hull_meV_per_atom": 44, "magnetic_order": "antiferromagnetic"}, "notes_on_the_results": {"notes": ["The plasma frequency is 4.41 eV along a, 4.16 along b and 2.04 along c, with a root mean square of 3.69. On their own k-mesh, these sums have 0.87 states per eV and atom at the Fermi level.", "The resistivity times λ is 8.00 × 10⁻¹⁶ Ω m² along a, 8.88 along b and 31.6 along c, with a harmonic mean of 11.1."]}, "run_times": {"this_property": ["r²SCAN single point with band energies, 27 runs (16 atoms, 462 k-points, spin-polarised): from 30 s (bands at 160 k-points) to 77 s (bands at 302 k-points) on 16 vCPUs (AMD EPYC), summing to 24 min.", "BoltzTraP2, band interpolation and Boltzmann transport, 4 runs (16 atoms, 38 bands): from 7 s (85 irreducible k-points) to 15 s (1,235 irreducible k-points) on 4 vCPUs (Intel Xeon), summing to 37 s.", "BoltzTraP2, band interpolation and Boltzmann transport (16 atoms, 38 bands, 3,325 irreducible k-points): 53 s on 32 vCPUs (AMD EPYC).", "Together these used 7.0 vCPU-hours."]}}